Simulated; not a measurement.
{"formula": "Ca6InSi2", "space_group": "Immm", "property": "orbital make-up of the electronic states", "method": {"name": "r²SCAN, with Löwdin's projections of the states", "program": "our DFT code", "known_error": "In our tests on 61 crystals, our DFT code and VASP agreed within 0.05 eV on a centre and 1 point on a share nine times in ten, but another choice of orbitals often changes a share by 10 to 60% of itself, and typically moves a centre by 0.1 eV, or by 0.3 for an early metal's d and 0.7 for a metal's p."}, "notes": ["Our DFT code projects the states on free atoms' orbitals, made orthogonal by Löwdin's method, and our own script averages over energy, so counts and shares are approximate.", "A shell's centre is the mean energy of the middle 80% of its filled states, over all its element's atoms, and its marks are the means around their 10% and 90% points. Its count includes its share of the bonds, so a formally empty shell has one too.", "Energies are from the Fermi level, and states are counted down to −17 eV. A shell may have gaps between its marks, so its centre is a mean and needn't be a level. Weight in a distant band can pull a mark far out, and the centre too.", "Densities of states are of both spins, and are converged to about 5%, except beside narrow peaks and in dips. Those at the Fermi level are averaged over about 0.1 eV, so beside a steep edge they take in its tail.", "The rest of the states lies in shells that aren't named, such as most elements' outer s, or in no orbital, as between the atoms. Most metals' empty p shells aren't projected on, so their neighbours' counts and shares take in part of that weight.", "The empty d shell of Ca is projected on for the shares, and not for the counts.", "The d shell of Ca is wide enough to take in part of the neighbours' states, so its weight at the Fermi level can be too high.", "These states are calculated without spin–orbit coupling, which would split In 5p."], "caution": "The crystal's structure or ground state is in some doubt; see the notes after the results.", "structure": {"cell": {"a": 9.985, "b": 9.899, "c": 10.849}, "sites": [["Ca", "8l", 0, 0.3132, 0.332], ["Ca", "8m", 0.1979, 0, 0.2465], ["Ca", "8n", 0.1823, 0.2803, 0], ["In", "2a", 0, 0, 0], ["In", "2c", 0.5, 0.5, 0], ["Si", "4e", 0.3355, 0, 0], ["Si", "4j", 0.5, 0, 0.3882]], "relaxed_in": "r²SCAN", "starting_structure": "a calculated one from the Alexandria database"}, "values": {"filled_shells": {"In 5s": {"electrons_per_atom": 1.6, "centre_eV": -4.92, "lower_mark_eV": -5.7, "upper_mark_eV": -2.5}, "In 5p": {"electrons_per_atom": 3.6, "centre_eV": -0.92, "lower_mark_eV": -2.5, "upper_mark_eV": -0.2}, "Si 3p": {"electrons_per_atom": 4.0, "centre_eV": -1.66, "lower_mark_eV": -3.4, "upper_mark_eV": -0.5}}, "states_at_the_fermi_level_per_eV_per_atom": 0.48, "mean_states_per_eV_per_atom_in_ranges_from_the_fermi_level": {"−1.5 to 0 eV": 0.73, "−0.3 to 0 eV": 0.6, "0 to 0.3 eV": 0.24, "0 to 1.5 eV": 0.5}, "shares_at_the_fermi_level_percent": {"Ca 3d": 55, "In 5p": 19, "Si 3p": 16, "the rest": 10}, "states_at_the_fermi_level_per_eV_per_atom_of_its_element": {"Ca 3d": 0.39, "In 5s": 0.014, "In 5p": 0.82, "Si 3p": 0.34}}, "ground_state": {"method": "r²SCAN", "program": "our DFT code", "energy_above_hull_meV_per_atom": 51, "magnetic_order": "ferromagnetic", "kind_of_order_is_decided_in_this_method": false}, "notes_on_the_results": {"notes": ["Within 1.5 eV of the Fermi level the density of states, per eV and atom and averaged over about 0.1 eV, is highest (1.03) at −0.55 eV. It stays above half of that from −1.58 to −0.03 eV, which reaches beyond those 1.5 eV. Within 1.5 eV of the Fermi level it is lowest (0.15) at +0.30 eV.", "The remaining notes are on the crystal's structure and ground state.", "The magnetic order is undecided, since a rougher run with opposed spins, which are slight within the atomic spheres, ended near or below parallel spins and wasn't followed up. DFT often gives a metal weak moments that the real one lacks, so this one's may not be real."]}, "run_times": {"this_property": ["Our DFT code, r²SCAN single point with density of states, 4 runs (18 atoms, 10×10×10 k-mesh for the density of states, spin-polarised): from 2.1 min (5×5×5 k-mesh) to 4.3 min (8×8×8 k-mesh) on 16 vCPUs (AMD EPYC), summing to 13 min.", "Of these, the runs added for the analysis of the shells (methods run: r²SCAN) used 1.7 vCPU-hours.", "Of these, the runs added for the analysis of the Fermi level (methods run: r²SCAN) used 1.8 vCPU-hours.", "A calculation may also rest on runs that weren't added for it."]}}